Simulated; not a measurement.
{"formula": "MoS2", "space_group": "P6_3/mmc", "property": "lattice thermal conductivity", "of": {"temperature_K": 600}, "method": {"name": "the phonons' Boltzmann equation with three-phonon, four-phonon and isotope scattering, and wave-like tunnelling between branches, on forces from r²SCAN+rVV10", "program": "The DFT code, phono3py 4.13 and FourPhonon 1.3, with our own scripts for the force constants", "known_error": "In our test of r²SCAN+rVV10 near 300 K on 14 crystals of layers or chains, and none of molecules, it was typically a factor of 1.4 from the measured value, and mostly too high."}, "notes": ["The conductivity is a mean over directions, for the perfect lattice as it is at 0 K, whether or not that survives to this temperature.", "The force constants were fitted to the forces in 92 randomly displaced supercells, with Born charges found by perturbation theory with r²SCAN.", "Across weak bonds the value is the least sure: in three layered crystals, other random supercells moved it by 11 to 24%, and the ratio of the best direction to the worst by up to 37%.", "The strongest bonds set the cubic forces' share, which says little of a loosely held atom.", "The carriers' medians are weighted by the heat that each mode carries, and that of the free path needn't be the product of the other two. These medians follow whichever modes still carry the heat, so more scattering can raise them.", "The carriers' speed along a direction is only its part that way, and the figures that name no direction are of the mean.", "Branches are counted from the lowest at each wavevector.", "The phonons' mesh has 2,205 wavevectors, and a listed mode's share of the heat is that of all its equivalent wavevectors together. The modes nearest Γ also stand for the longer waves that the mesh misses, so their shares, and those of the lowest frequencies, depend on the mesh.", "The grains' walls are taken to scatter every phonon.", "Wavevectors q are in the reciprocal axes of the conventional cell."], "caution": "The crystal's structure or ground state is in some doubt; see the notes after the results.", "values": {"conductivity_W_per_m_K": 32, "conductivity_by_axis_W_per_m_K": {"a": 48, "b": 48, "c": 1.1}, "isotopically_pure_conductivity_W_per_m_K": 35, "conductivity_in_100_nm_grains_W_per_m_K": 19, "lattice_thermal_diffusivity_mm2_per_s": 15, "isochoric_heat_capacity_MJ_per_m3_K": 2.17, "heat_carriers": {"median_free_path_nm": 70, "median_speed_km_per_s": 3.8, "median_lifetime_ps": 14, "percent_of_heat_capacity_that_carries_half_the_heat": 4.8}, "heat_carriers_along_the_best_direction": {"median_speed_km_per_s": 3.3, "median_lifetime_ps": 14, "percent_of_heat_capacity_that_carries_half_the_heat": 2.9}, "heat_carriers_along_the_worst_direction": {"median_speed_km_per_s": 1.3, "median_lifetime_ps": 22, "percent_of_heat_capacity_that_carries_half_the_heat": 0.2}, "frequency_below_which_heat_is_carried_cm-1": {"50%": 108, "90%": 170}, "percent_of_heat_by_frequency_cm-1": {"0 to 40": 8, "40 to 60": 11, "60 to 80": 13, "80 to 100": 9, "100 to 120": 16, "120 to 140": 17, "140 to 160": 12, "160 to 180": 8, "180 to 200": 2, "over 200": 5}, "percent_of_heat_by_branch": {"1": 18, "2": 17, "3": 14, "4": 16, "5": 18, "6": 15, "7 to 18": 2}, "modes_that_carry_the_most_heat": [{"branch": 4, "at": "q = (1/21, 0, 1/5)", "equivalent_wavevectors": 12, "frequency_cm-1": 41, "speed_km_per_s": 6.7, "lifetime_ps": 41, "percent_of_heat": 2.0}, {"branch": 5, "at": "q = (1/21, 1/21, 1/5)", "equivalent_wavevectors": 12, "frequency_cm-1": 69, "speed_km_per_s": 6.5, "lifetime_ps": 29, "percent_of_heat": 1.1}, {"branch": 4, "at": "q = (1/21, 0, 0)", "equivalent_wavevectors": 6, "frequency_cm-1": 40, "speed_km_per_s": 6.8, "lifetime_ps": 41, "percent_of_heat": 1.1}, {"branch": 2, "at": "q = (1/21, 0, 1/5)", "equivalent_wavevectors": 12, "frequency_cm-1": 26, "speed_km_per_s": 4.0, "lifetime_ps": 64, "percent_of_heat": 1.1}, {"branch": 5, "at": "q = (1/21, 0, 2/5)", "equivalent_wavevectors": 12, "frequency_cm-1": 43, "speed_km_per_s": 6.3, "lifetime_ps": 29, "percent_of_heat": 1.1}, {"branch": 2, "at": "q = (1/21, 0, 0)", "equivalent_wavevectors": 6, "frequency_cm-1": 25, "speed_km_per_s": 4.2, "lifetime_ps": 110, "percent_of_heat": 1.0}, {"branch": 5, "at": "q = (2/21, 1/21, 1/5)", "equivalent_wavevectors": 24, "frequency_cm-1": 102, "speed_km_per_s": 6.0, "lifetime_ps": 14, "percent_of_heat": 0.9}, {"branch": 5, "at": "q = (2/21, 1/21, 2/5)", "equivalent_wavevectors": 24, "frequency_cm-1": 102, "speed_km_per_s": 5.9, "lifetime_ps": 15, "percent_of_heat": 0.9}], "heat_capacity_weighted_anharmonic_linewidth_percent_of_frequency": 0.48, "cubic_forces_at_classical_thermal_displacements_percent_of_harmonic": 16, "four_phonon_percent_of_heat_carrying_phonons_scattering": 5, "tunnelling_percent_of_conductivity": 0}, "structure": {"cell": {"a": 3.176, "c": 12.514}, "sites": [["Mo", "2b", 0, 0, 0.25], ["S", "4f", "1/3", "2/3", 0.1258]], "relaxed_in": "r²SCAN+rVV10", "starting_structure": "a calculated one from the Materials Project"}, "ground_state": {"method": "r²SCAN+rVV10", "program": "dft", "energy_above_hull_meV_per_atom": 5, "magnetic_order": "none"}, "notes_on_the_results": {"notes": ["The conductivity would be 7% higher without four-phonon scattering, and 21% lower in the relaxation-time approximation.", "Our own correction for the longest sound waves, which phono3py's mesh samples poorly, gives 3% of the conductivity.", "A separate calculation of its harmonic spectrum, by frozen waves, found no imaginary mode at its own wavevectors.", "The remaining notes are on the crystal's structure and ground state.", "The crystal lies 5 meV per atom above another structure of this formula, a measured one (COD 1531960) in space group P6_3/mmc too but with its atoms arranged differently.", "At its size, the gap in r²SCAN+rVV10 is typically 20 to 40% too narrow, by our tests, and can be under half the real one."]}, "run_times": {"this_property": ["Drawing of randomly displaced supercells: 1 s on 4 vCPUs (AMD EPYC).", "r²SCAN+rVV10 single point, 64 runs: from 5 s (18 atoms, 48 k-points) to 13 s (30 atoms, 30 k-points) on 16 vCPUs (AMD EPYC), summing to 8.7 min.", "r²SCAN+rVV10 single point, 32 runs: from 9 s (18 atoms, 24 k-points) to 18 s (24 atoms, 18 k-points) on 4 vCPUs (AMD EPYC), summing to 7.2 min.", "r²SCAN DFPT permittivity and Born charges with their ground state (6 atoms, 243 k-points, 243-point k-mesh for the density and further k-points of its own for the field's response): 10 s on 4 vCPUs (AMD EPYC 9R45).", "phono3py and FourPhonon, phonon Boltzmann transport with three-phonon scattering and randomly sampled four-phonon processes, after a fit of force constants to given forces (6 atoms, 2,205 three-phonon q-points): 4.0 min on 16 vCPUs (AMD EPYC).", "Together these used 3.9 vCPU-hours."]}}